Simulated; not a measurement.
{"formula": "C12H9CdN3O4", "space_group": "P-1", "property": "relaxed structure and formation energy", "method": {"name": "r²SCAN+rVV10", "program": "dft", "known_error": "On molecular and organic crystals with hydrogen in our tests, none with a Hubbard U, it put 14 formation energies 0.1 eV per atom below their measured enthalpies, and made volumes 5% too small, on average. Its competing phases and elements may have used any of our builds. Put on one zero, their energies agreed within 0.13 meV per atom in nine of ten, but about one magnetic run in fifty ended in another state."}, "notes": ["The hull is built from a list of measured and predicted phases of these elements, in the same method. Most of those were relaxed by a learned potential and then loosely by DFT, which in a few left the potential's cell as it was.", "The formation energy leaves out zero-point energy, which matters with so much hydrogen.", "An organic compound can lie far above the hull and still keep, since its bonds change only over high barriers.", "The groups are judged by their atoms' distances, and leave out bonds to metals.", "A label such as C1 counts that element's sites, in the structure's order.", "The formation energy is relative to hcp Cd, graphite, O₂ molecules, N₂ molecules and H₂ molecules.", "Our list of phases has no other structure of this formula, so none was compared.", "The gap in r²SCAN+rVV10 is typically 20 to 30% too narrow, by our tests."], "structure": {"cell": {"a": 7.527, "b": 8.634, "c": 8.75, "alpha": 83.94, "beta": 87.59, "gamma": 89.52}, "sites": [["Cd", "2i", 0.2378, 0.1236, 0.4294], ["C", "2i", 0.0076, 0.9966, 0.7522], ["C", "2i", 0.1198, 0.3825, 0.8351], ["C", "2i", 0.1302, 0.0902, 0.8436], ["C", "2i", 0.1615, 0.5047, 0.7245], ["C", "2i", 0.2248, 0.4318, 0.5962], ["C", "2i", 0.2748, 0.4935, 0.4387], ["C", "2i", 0.3002, 0.6514, 0.3941], ["C", "2i", 0.3031, 1.0037, 0.8785], ["C", "2i", 0.3371, 0.6991, 0.2397], ["C", "2i", 0.327, 0.4329, 0.1898], ["C", "2i", 0.3509, 0.5886, 0.1352], ["C", "2i", 0.4139, 0.956, 0.7412], ["O", "2i", 0.0231, 0.1411, 0.1954], ["O", "2i", 0.0593, 0.935, 0.3669], ["O", "2i", 0.3425, 0.939, 0.6171], ["O", "2i", 0.4242, 0.0704, 0.2331], ["N", "2i", 0.1588, 0.2486, 0.7731], ["N", "2i", 0.2238, 0.2771, 0.6291], ["N", "2i", 0.2889, 0.3868, 0.3372], ["H", "2i", 0.0652, 0.3783, 0.9515], ["H", "2i", 0.0617, 0.105, 0.954], ["H", "2i", 0.1419, 0.6276, 0.7338], ["H", "2i", 0.2899, 0.7352, 0.4779], ["H", "2i", 0.2677, 0.8953, 0.9493], ["H", "2i", 0.3531, 0.8222, 0.2031], ["H", "2i", 0.3356, 0.3407, 0.1146], ["H", "2i", 0.3836, 0.0696, 0.9495], ["H", "2i", 0.3773, 0.6212, 0.0134]], "relaxed_in": "r²SCAN+rVV10", "before_relaxation": {"source": "a measured one from the Crystallography Open Database", "space_group": "P-1", "cell": {"a": 7.744, "b": 8.745, "c": 8.812, "alpha": 84.93, "beta": 89.02, "gamma": 88.15}, "sites": [["Cd", "2i", 0.2446, 0.1165, 0.4274], ["C", "2i", 0.0117, 0.9849, 0.7536], ["C", "2i", 0.1182, 0.3687, 0.8355], ["C", "2i", 0.1349, 0.079, 0.8413], ["C", "2i", 0.1548, 0.4867, 0.7298], ["C", "2i", 0.2152, 0.4172, 0.6013], ["C", "2i", 0.2662, 0.4806, 0.4479], ["C", "2i", 0.2869, 0.6363, 0.4097], ["C", "2i", 0.3078, 0.9972, 0.8739], ["C", "2i", 0.3302, 0.6842, 0.2614], ["C", "2i", 0.3333, 0.4266, 0.2035], ["C", "2i", 0.3536, 0.579, 0.1564], ["C", "2i", 0.4174, 0.956, 0.7362], ["O", "2i", 0.0126, 0.1471, 0.1967], ["O", "2i", 0.0607, 0.9462, 0.3608], ["O", "2i", 0.349, 0.9364, 0.6139], ["O", "2i", 0.4245, 0.061, 0.2371], ["N", "2i", 0.1545, 0.2361, 0.7719], ["N", "2i", 0.2155, 0.2654, 0.6286], ["N", "2i", 0.2896, 0.3776, 0.3456], ["H", "2i", 0.0758, 0.3778, 0.9338], ["H", "2i", 0.0795, 0.0891, 0.9409], ["H", "2i", 0.1424, 0.5913, 0.7407], ["H", "2i", 0.272, 0.7066, 0.4825], ["H", "2i", 0.2868, 0.9031, 0.9375], ["H", "2i", 0.3436, 0.7881, 0.2326], ["H", "2i", 0.3509, 0.3546, 0.1328], ["H", "2i", 0.3754, 0.0614, 0.933], ["H", "2i", 0.3824, 0.6098, 0.0557]]}}, "values": {"formation_energy_eV_per_atom": -0.304, "energy_above_hull_meV_per_atom": 202, "cohesive_energy_eV_per_atom": 5.15, "band_gap_eV": 3.4, "gap_is_direct": true, "least_direct_gap_eV": 3.4, "density_g_per_cm3": 2.18, "volume_Å3_per_atom": 9.74, "magnetic_order": "none", "covalent_groups_of_non_metals_per_formula_unit": {"C12H9N3O4": 1}, "dimensions_of_bonding": 1, "is_polar": false, "nearest_neighbours_Å": {"C–H": 1.08, "C–O": 1.25, "C–N": 1.33, "N–N": 1.33, "Cd–O": 2.25}, "neighbours": {"Cd": "5 O (3 at 2.25 to 2.32 and 2 at 2.65 to 2.81 Å) and 2 N at 2.30 and 2.36 Å [1 more O at 3.22 Å]", "C1 and C12": "2 O at 1.25 to 1.26 Å (125° apart) and 1 C at 1.52 to 1.53 Å", "C2 and C10": "1 H at 1.08 to 1.09 Å, 1 N at 1.33 to 1.35 Å and 1 C at 1.38 to 1.39 Å (N–C–C 108 to 122°)", "C3": "1 H at 1.09 Å, 1 N at 1.45 Å and 2 C at 1.52 and 1.53 Å", "C4, C7, C9 and C11": "1 H at 1.08 Å and 2 C at 1.38 to 1.41 Å (C–C–C 104 to 119°)", "C5 and C6": "1 N at 1.34 to 1.35 Å and 2 C at 1.39 to 1.46 Å", "C8": "2 H at 1.09 Å (106° apart) and 2 C at 1.52 Å (C–C–C 117°)", "O1": "1 C at 1.25 Å and 1 Cd at 2.65 Å (C–O–Cd 82°)", "O2": "1 C at 1.26 Å and 2 Cd at 2.25 and 2.81 Å", "O3 and O4": "1 C at 1.25 to 1.26 Å and 1 Cd at 2.26 to 2.32 Å (C–O–Cd 119 to 130°)", "N1": "1 N at 1.33 Å and 2 C at 1.35 and 1.45 Å", "N2": "1 N at 1.33 Å, 1 C at 1.34 Å (N–N–C 107°) and 1 Cd at 2.30 Å", "N3": "2 C at 1.33 and 1.35 Å (119° apart) and 1 Cd at 2.36 Å", "H1, H2, H3, H4, H5, H6, H7, H8 and H9": "1 C at 1.08 to 1.09 Å"}, "shortest_distances_of_other_pairs_Å": {"Cd–C": 2.76}, "lowest_mixture_of_other_formulas": [{"formula": "NH4CH2O2N", "space_group": "Ibam", "share_of_atoms": 0.569, "formation_energy_eV_per_atom": -0.731, "structure_is_from": "the Materials Project"}, {"formula": "C", "share_of_atoms": 0.362}, {"formula": "CdO", "space_group": "Fm-3m", "share_of_atoms": 0.069, "formation_energy_eV_per_atom": -1.313, "structure_is_from": "the Materials Project"}], "energy_above_that_mixture_meV_per_atom": 202}, "measured": ["Measured at an unlisted temperature: a = 7.744 Å, b = 8.745 Å, c = 8.812 Å, α = 84.93°, β = 89.02° and γ = 88.15° (Cai et al., Acta Crystallographica C, 2013; COD 2019259). The relaxed volume is 4.9% smaller. In the measured cell, the relaxed fractional coordinates put every atom but H within 0.23 Å of its measured place, and every H within 0.39 Å. A measured place of H is often rough, above all where it was found with X-rays, which hardly see H and put it too near the atom that it is bonded to."], "notes_on_the_results": {"notes": ["DFT reaches this structure both by itself and after a learned potential has taken the relaxation's first steps. No distortion of lower symmetry was looked for, except any that an order of spins or orbitals brings, so the crystal may be unstable against one.", "Through its 5 O and 2 N, Cd shares an edge with 1 Cd. That count leaves out C.", "The strongest bonds, judged by their lengths, form chains, and the shortest contact between those is H–H at 2.11 Å. Between atoms other than H it is C–O at 3.03 Å.", "No moments survive from a start with parallel spins.", "The band gap is direct, at the zone-boundary point k = (0.5, 0.5, 0). The valence bands are as high at a point near k = (0.27, 0.39, −0.11), to within 0.01 eV. Here k is in the reciprocal axes of the conventional cell."]}, "run_times": {"relaxation_and_ground_state": ["The learned potential PET-MAD, first guess at the structure, which DFT may not use (58 atoms): 32 s on 4 vCPUs (Intel Xeon).", "r²SCAN+rVV10 single point, 2 runs (58 atoms, 16 k-points, spin-polarised): 21 to 23 s each on 16 vCPUs (AMD EPYC).", "r²SCAN+rVV10 relaxation, 4 runs (58 atoms): from 18 s (12 k-points, 6 steps) to 91 s (16 k-points, 17 steps) on 16 vCPUs (AMD EPYC), summing to 3.1 min.", "r²SCAN+rVV10 single point with band energies, 2 runs (58 atoms, 16 k-points): 24 s (bands at 46 k-points) and 25 s (bands at 78 k-points) on 16 vCPUs (AMD EPYC).", "Together these used 76 vCPU-minutes."]}}